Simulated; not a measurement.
{"material": "amorphous Zn₅₀Mg₂₉Ge₁₆Sn₅ oxide", "family": "amorphous oxide semiconductors", "design": {"base": "Zn", "second": "Mg", "second_percent": 29, "third": "Ge", "third_percent": 16, "fourth": "Sn", "fourth_percent": 5}, "nominal_atomic_percent": {"Ge": 7.24, "Mg": 13.12, "O": 54.75, "Sn": 2.26, "Zn": 22.62}, "method": "One cell of this glass, which learned potentials quenched from the melt and DFT then relaxed. One cell's values scatter about the glass's. Springs kept the hot anions from pairing. So fast a quench leaves more disorder than a real glass has, and the composition may really crystallise or unmix. VASP then calculated the cells in r²SCAN+rVV10 at one k-point, without spin. A cell counts as relaxed if no force is over 0.15 eV/Å. A learned potential proposes how the ions follow a strain or a field, and directions in which it slides are pinned. That can leave one cell's modulus a fifth too high. The moduli are Voigt's averages, an upper bound. Neighbours are counted within 1.32 times the cation's usual distance to its three nearest anions, and their means are over the cations. The mean bond length averages each kind of bond's median. The formation energy is from the elements' crystals and molecules, whose runs had their own cutoff and k-meshes, with no correction. The electrons' responses are plain r²SCAN's. The spectrum is of independent electrons on a finer mesh, with the empty bands raised by HSE06's shift. Tauc's line is fitted where α is 30,000 to 200,000 per cm, and no gap is given where it ends well below the cells' lowest transitions. The index is at 633 nm, from ε∞ in a finite field, with that spectrum's dispersion.", "check_against_measurements": {"summary": "Against measurements on dense films and bulk glasses of oxides and oxynitrides, this method's mean error, and its root-mean-square error in a change, were: density 1% low and 5% (45 cases); Young's modulus 18% low and 21% (29 cases); index 1% high and 3% (34 cases); dielectric constant κ 3% low and 37% (76 cases); Tauc gap 13% low and 23% (31 cases, and 1 with no value). Over amorphous materials of all sorts, they were 1% high and 2% for 50 bond lengths, and 1% high and 13% for 53 coordination numbers. No formation energy or thermal conductivity was compared.", "properties": {"density": {"bar": "met", "least_change_taken_as_resolved": "12%"}, "Young's modulus": {"bar": "missed, with an error in a change of 21% (23% among films), against a bar of 11% and 64% for predicting no change", "least_change_taken_as_resolved": "26%"}, "refractive index": {"bar": "missed, with an error in a change of 4.1% among films, against a bar of 3.5% and 19% for predicting no change", "least_change_taken_as_resolved": "7%"}, "dielectric constant κ": {"bar": "missed, with an error in a change of 37% (45% among films), against a bar of 15% and 90% for predicting no change", "least_change_taken_as_resolved": "57%"}, "mean bond length": {"bar": "missed, with an error in a change of 2.7% among films, against a bar of 2% and 22% for predicting no change", "least_change_taken_as_resolved": "4%"}, "mean coordination number": {"bar": "missed, with an error in a change of 13% (15% among films), against a bar of 10% and 69% for predicting no change", "least_change_taken_as_resolved": "17%"}}}, "atoms_in_the_cell": {"Ge": 8, "Mg": 13, "O": 56, "Sn": 2, "Zn": 23}, "density_g_per_cm3": 4.831, "youngs_modulus_gpa": 99.561, "mean_coordination": 4.543, "mean_bond_length_angstrom": 1.977, "formation_energy_ev_per_atom": -1.971, "static_dielectric_constant": 11.284, "refractive_index": 1.89, "bulk_modulus_gpa": 87.105, "shear_modulus_gpa": 38.015, "electronic_dielectric_constant": 3.45, "hse06_gap_between_levels_at_gamma_ev": 3.214, "failures": [], "structure_from_the_learned_potential": {"cubic_cell_side_angstrom": 10.7, "positions_angstrom": {"Ge": [[3.542, 5.106, 6.704], [3.788, 7.266, 4.954], [5.558, 0.606, 7.913], [8.72, 0.303, 2.748], [6.803, 8.436, 5.606], [1.325, 8.992, 3.906], [10.255, 5.755, 10.123], [10.377, 9.779, 9.33]], "Mg": [[1.307, 3.648, 3.156], [6.383, 5.815, 8.517], [4.637, 10.106, 4.794], [1.425, 0.044, 1.492], [3.294, 2.937, 8.375], [8.327, 1.766, 8.163], [8.029, 0.328, 10.423], [1.986, 8.14, 9.631], [0.979, 7.458, 6.894], [6.832, 5.43, 4.652], [0.347, 1.205, 4.877], [6.266, 3.463, 6.409], [4.464, 8.071, 7.941]], "O": [[3.632, 6.833, 3.25], [3.06, 3.449, 3.98], [3.326, 7.369, 0.217], [7.132, 3.211, 4.668], [4.31, 6.017, 8.06], [1.096, 9.771, 10.368], [1.006, 10.66, 3.489], [6.78, 7.35, 4.267], [9.184, 0.96, 4.322], [1.637, 2.121, 1.713], [1.722, 4.801, 1.676], [5.913, 4.877, 2.807], [4.311, 0.489, 6.53], [1.515, 1.038, 6.457], [5.186, 2.316, 1.403], [4.787, 1.792, 9.049], [6.549, 10.123, 0.698], [0.3, 8.2, 5.042], [10.443, 8.525, 8.14], [7.149, 5.068, 6.894], [8.673, 9.249, 2.698], [3.322, 3.982, 10.069], [8.539, 3.718, 2.146], [7.499, 7.013, 1.424], [2.492, 8.513, 7.783], [10.417, 5.904, 6.649], [8.805, 5.999, 9.179], [6.609, 10.103, 5.205], [0.176, 3.187, 4.604], [3.459, 10.615, 1.068], [8.913, 9.179, 10.171], [7.055, 10.611, 8.617], [10.453, 3.959, 10.36], [7.692, 2.279, 10.003], [6.745, 1.716, 6.957], [2.112, 4.193, 7.315], [4.314, 1.022, 3.727], [8.818, 5.54, 4.176], [9.739, 3.022, 7.383], [9.846, 0.676, 8.889], [4.511, 9.936, 8.824], [5.09, 9.22, 2.897], [1.108, 6.379, 9.715], [4.372, 3.437, 6.709], [9.442, 0.867, 1.241], [4.981, 8.243, 6.013], [2.914, 8.968, 4.785], [8.215, 7.98, 6.477], [6.391, 7.73, 8.704], [4.741, 5.619, 5.325], [5.845, 4.908, 10.168], [7.062, 1.0, 2.865], [10.132, 6.513, 1.066], [2.519, 6.451, 5.924], [1.893, 1.864, 9.422], [1.579, 8.431, 2.234]], "Sn": [[5.3, 0.317, 1.965], [1.648, 3.404, 0.155]], "Zn": [[3.661, 2.103, 5.366], [9.035, 2.797, 0.567], [4.114, 4.942, 3.43], [5.846, 2.931, 10.303], [8.97, 4.866, 7.45], [6.293, 5.614, 1.11], [8.767, 5.677, 2.28], [9.033, 3.54, 4.17], [9.066, 8.198, 1.091], [3.673, 8.362, 1.86], [3.927, 5.754, 10.051], [3.485, 2.276, 2.438], [0.502, 4.167, 6.267], [0.512, 1.836, 7.979], [6.805, 8.362, 2.622], [9.483, 6.956, 5.261], [6.677, 3.056, 2.682], [2.546, 10.221, 6.986], [1.574, 6.652, 1.344], [7.34, 1.199, 5.089], [6.131, 9.196, 9.827], [3.38, 0.478, 9.921], [8.428, 7.922, 8.424]]}}, "structure_relaxed_by_dft": {"cubic_cell_side_angstrom": 10.67, "positions_angstrom": {"Ge": [[3.519, 5.085, 6.678], [3.768, 7.247, 4.928], [5.554, 0.581, 7.899], [8.718, 0.305, 2.756], [6.781, 8.407, 5.606], [1.307, 8.976, 3.886], [10.235, 5.74, 10.099], [10.368, 9.757, 9.29]], "Mg": [[1.285, 3.644, 3.123], [6.348, 5.795, 8.479], [4.625, 10.074, 4.792], [1.404, 0.047, 1.481], [3.295, 2.917, 8.349], [8.317, 1.756, 8.14], [8.002, 0.315, 10.408], [1.991, 8.114, 9.598], [0.973, 7.437, 6.863], [6.79, 5.408, 4.63], [0.347, 1.221, 4.872], [6.231, 3.438, 6.387], [4.449, 8.04, 7.921]], "O": [[3.581, 6.823, 3.219], [3.015, 3.445, 3.985], [3.347, 7.37, 0.197], [7.081, 3.212, 4.647], [4.294, 5.997, 8.033], [1.122, 9.753, 10.329], [0.989, 10.653, 3.48], [6.762, 7.326, 4.259], [9.159, 0.977, 4.333], [1.623, 2.115, 1.699], [1.748, 4.791, 1.658], [5.879, 4.872, 2.783], [4.308, 0.467, 6.52], [1.597, 1.095, 6.395], [5.162, 2.302, 1.403], [4.777, 1.774, 9.026], [6.536, 10.07, 0.724], [0.286, 8.174, 5.026], [10.427, 8.489, 8.111], [7.112, 5.05, 6.863], [8.68, 9.217, 2.717], [3.341, 3.957, 10.036], [8.513, 3.704, 2.143], [7.487, 7.011, 1.409], [2.484, 8.484, 7.751], [10.387, 5.893, 6.64], [8.78, 5.979, 9.159], [6.595, 10.075, 5.193], [0.172, 3.186, 4.581], [3.447, 10.568, 1.08], [8.908, 9.161, 10.148], [7.052, 10.556, 8.613], [10.433, 3.941, 10.326], [7.677, 2.256, 9.978], [6.732, 1.704, 6.953], [2.087, 4.174, 7.316], [4.298, 1.023, 3.736], [8.78, 5.52, 4.17], [9.704, 3.009, 7.333], [9.846, 0.678, 8.821], [4.502, 9.884, 8.816], [5.073, 9.193, 2.916], [1.126, 6.354, 9.694], [4.344, 3.415, 6.69], [9.437, 0.853, 1.235], [4.957, 8.229, 5.995], [2.892, 8.954, 4.776], [8.202, 7.966, 6.476], [6.367, 7.7, 8.673], [4.72, 5.608, 5.296], [5.842, 4.885, 10.125], [7.052, 0.993, 2.856], [10.118, 6.49, 1.076], [2.492, 6.429, 5.903], [1.897, 1.848, 9.384], [1.551, 8.432, 2.205]], "Sn": [[5.282, 0.314, 1.98], [1.659, 3.391, 0.141]], "Zn": [[3.549, 2.073, 5.389], [9.02, 2.788, 0.566], [4.079, 4.929, 3.4], [5.825, 2.919, 10.273], [8.933, 4.857, 7.426], [6.27, 5.619, 1.094], [8.737, 5.664, 2.275], [8.993, 3.523, 4.176], [9.069, 8.185, 1.101], [3.667, 8.375, 1.834], [3.919, 5.736, 10.027], [3.463, 2.267, 2.455], [0.503, 4.171, 6.232], [0.533, 1.87, 7.939], [6.798, 8.356, 2.618], [9.438, 6.938, 5.248], [6.64, 3.047, 2.663], [2.557, 10.185, 6.947], [1.594, 6.646, 1.361], [7.302, 1.203, 5.077], [6.114, 9.144, 9.826], [3.36, 0.456, 9.893], [8.409, 7.902, 8.416]]}}, "run_times": ["melt and quench on the learned potential PET-MAD-S 1.6 (with VASP's single points, to correct its pressure), 6 runs (97 to 102 atoms): 1,972 to 5,043 s each on 16 vCPUs (AMD EPYC, Intel Xeon).", "r²SCAN+rVV10 relaxation in VASP, 6 runs (97 to 102 atoms): 547 to 1,089 s each on 16 vCPUs (AMD EPYC, Intel Xeon).", "r²SCAN response to a field in VASP, 4 runs (97 to 102 atoms): 1,109 to 3,006 s each on 16 vCPUs (AMD EPYC, Intel Xeon).", "r²SCAN+rVV10 force constants in VASP, 4 runs (97 to 102 atoms): 1,483 to 1,886 s each on 16 vCPUs (AMD EPYC, Intel Xeon).", "r²SCAN+rVV10 elastic constants in VASP, 6 runs (97 to 102 atoms): 2,051 to 2,689 s each on 16 vCPUs (AMD EPYC, Intel Xeon).", "HSE06 levels in VASP, 4 runs (97 to 102 atoms): 201 to 311 s each on 16 vCPUs (AMD EPYC, Intel Xeon).", "r²SCAN optical spectrum in VASP, 4 runs (97 to 102 atoms): 1,730 to 2,908 s each on 16 vCPUs (AMD EPYC)."]}